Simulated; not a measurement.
{"material": "amorphous SiO₂/largely crystalline HfO₂ with an oxide layer of 75% Gd and 25% B", "family": "dipole layers between amorphous silica and largely crystalline hafnia", "design": {"dopant": "B", "codopant": "Gd", "share": 75}, "added_cations_1e14_per_cm2": {"B": 1.81, "Gd": 5.44}, "method": "Learned potentials made this structure. NEP89 quenched the two films, and PET-MAD relaxed them, and then, with every mass set to 25 u, melted the middle of the stack at 5000 K, held it at 3200 K for 4.5 ps, cooled it to 1400 K in 9 ps and then to 100 K, and relaxed it. r²SCAN in VASP at 420 eV (PAW, Γ point, dipole correction) then relaxed it for up to 12 steps, towards 0.12 eV/Å. Atoms tagged 0 stayed where the potentials put them, and those tagged 2 moved as one body. A threshold shift is the vacuum step of a blank, which is the same stack with a layer of HfO₂, less this stack's. The learned potential is poor for open 4f shells, so it melted Y in place of Gd, and only the DFT relaxation tells the two apart. There Gd is trivalent, with its 4f electrons held in the core, so their levels are left out of the gap. Our DFT code has no PAW file of Eu, Gd or Yb with 4f in the core, so VASP calculated these cells. The undoped ones are our DFT code's.", "check_against_measurements": "This method missed its check: for six elements, differences between mean shifts were 0.32 V off, where 0.25 was allowed and predicting no change gives 0.44. That supports a large change's direction, and not its size. The other quantities are unchecked. No measured shift was compared for B. Measured with Gd alone, in other stacks: about −0.35 V from a cap of unknown dose, though +0.11 V without the gate's silicon overlayer (Caraveo-Frescas et al., Applied Physics Letters, 2012).", "limits": "There is no silicon channel, gate metal or fixed charge, and the layer was put at the interface by hand. The potentials have no explicit long-range electrostatics. PET-MAD's energies favour large dipoles more than r²SCAN's do, so it probably exaggerates differences between layers. The slab's free faces can set its gap. The melt's height is fixed by an assumed volume for each oxide, which the added thickness mostly repeats.", "note": "This is one small glass. Its step scatters from glass to glass by 0.6 to 1.2 V, depending on the layer, so only the mean of many is a prediction. A state's shares are of its weight inside VASP's PAW spheres, and another division would give other shares.", "zero_of_the_shifts": "The blank only adds HfO₂ to HfO₂, which should shift nothing, yet its vacuum step lies 0.26 ± 0.05 V from that of the stack with no layer, for an unknown cause. So the zero of these shifts is unsure by about that much, and those from the blank were mostly more negative than the measured ones.", "threshold_shift_of_all_cells_V": {"mean": -0.361, "standard_error": 0.087, "cells": 128, "mean_from_the_stack_with_no_layer": -0.096}, "r2SCAN": {"vacuum_step_hafnia_less_silica_eV": -1.171, "slab_gap_eV": 4.412, "highest_filled_state_shares": {"O": 0.92, "Si": 0.0, "Hf": 0.06, "Gd": 0.02, "B": 0.0}, "lowest_empty_state_shares": {"O": 0.19, "Si": 0.02, "Hf": 0.34, "Gd": 0.45, "B": 0.0}, "threshold_shift_V": -0.422, "largest_force_left_eV_per_angstrom": 0.208, "dopants": {"B": {"effective_coordination_number": 2.98, "oxygen_bond_angstrom": 1.368, "share_of_its_oxygens_on_Si": 0.0, "share_of_its_oxygens_on_Hf": 0.5}, "Gd": {"effective_coordination_number": 5.43, "oxygen_bond_angstrom": 2.28, "share_of_its_oxygens_on_Si": 0.29, "share_of_its_oxygens_on_Hf": 0.67}}, "Si_O_Si_bridges": 44, "oxygens_on_one_Si": 8, "O_O_bonds": 0}, "structure_from_the_learned_potentials": {"cell_angstrom": [10.5, 10.5, 29.0], "elements": "O O O Si O O Si O O Si Si Si O O Si Si O Si O Si O Si Si Si O O Si O Si O O O Si Si O O Si O O Si O O Si O O O O O O O O O O Si O Si Si O O Si O O O O O O O O Si O O O O O O O Hf Hf Hf Hf Hf Hf O Hf O Hf O O O O Hf O Hf O O O Hf O O Hf O O O O O O Hf Hf O O O O Hf Hf O O O O O O O O O O Hf O O O O O Hf Hf Hf Hf O Hf O Hf O O O O O Hf O O O O Gd O O O O Gd O Gd B O O Gd B Gd Gd O", "tags": "10010000100000111011110111110010001010000100001011110011000110000111010121122221211111121222112222112211111121212121211121222121221122221212122111111111111111111111", "positions_angstrom": [[1.196, 10.079, 12.582], [1.394, 6.51, 7.395], [8.62, 4.161, 5.137], [0.464, 6.526, 11.015], [8.257, 10.079, 8.677], [5.277, 7.773, 5.609], [3.845, 8.242, 6.177], [9.301, 0.424, 6.576], [5.053, 8.249, 10.162], [4.896, 7.31, 8.888], [1.675, 0.043, 8.763], [8.517, 4.153, 8.265], [9.757, 8.275, 7.309], [2.667, 0.768, 7.726], [8.162, 10.264, 10.304], [7.038, 2.372, 11.028], [5.656, 2.15, 11.905], [6.628, 7.547, 6.463], [4.258, 5.921, 9.486], [2.547, 0.097, 11.807], [4.05, 2.027, 9.847], [6.716, 7.152, 16.873], [4.367, 3.67, 6.18], [5.388, 9.122, 11.478], [9.447, 9.551, 10.987], [9.985, 5.304, 11.528], [8.402, 4.992, 11.293], [0.298, 7.683, 12.15], [2.022, 5.938, 6.012], [6.277, 7.185, 8.03], [6.666, 9.933, 10.87], [3.202, 4.806, 6.046], [3.911, 0.792, 6.715], [8.727, 9.536, 7.227], [6.499, 2.695, 9.519], [3.847, 7.892, 7.781], [10.244, 9.224, 12.403], [3.892, 2.138, 5.757], [4.679, 3.568, 7.769], [0.535, 7.675, 8.115], [0.061, 2.708, 6.306], [7.874, 3.535, 11.78], [7.195, 4.681, 5.808], [7.486, 8.92, 6.395], [1.434, 8.998, 8.359], [0.747, 5.16, 5.295], [7.0, 6.581, 15.348], [3.81, 9.864, 5.934], [0.033, 7.088, 9.554], [8.21, 1.288, 10.852], [6.035, 8.566, 12.879], [2.98, 1.638, 12.209], [7.202, 4.192, 7.346], [10.064, 4.243, 5.957], [7.649, 5.887, 12.444], [3.527, 5.616, 10.931], [5.148, 2.332, 8.698], [7.341, 6.294, 5.746], [0.371, 0.977, 8.562], [4.108, 2.492, 11.398], [2.145, 0.063, 10.264], [2.702, 7.331, 5.423], [9.688, 4.899, 7.408], [8.979, 2.593, 8.382], [5.714, 4.137, 5.33], [1.926, 5.871, 10.858], [3.801, 4.073, 11.418], [8.229, 4.958, 9.664], [9.943, 1.676, 7.43], [4.147, 6.56, 12.034], [5.21, 1.019, 7.711], [3.979, 9.814, 11.929], [10.074, 0.864, 23.863], [7.187, 0.79, 16.117], [10.231, 1.934, 19.84], [1.325, 3.257, 21.847], [3.078, 4.674, 22.328], [1.325, 2.012, 23.434], [8.331, 7.256, 23.438], [9.781, 5.64, 18.107], [6.577, 4.675, 22.327], [8.444, 3.122, 19.775], [3.073, 1.874, 20.13], [8.329, 8.2, 19.739], [2.874, 4.724, 15.941], [3.14, 0.544, 18.571], [6.604, 7.178, 20.023], [8.336, 8.506, 21.855], [3.618, 6.837, 14.894], [1.327, 5.785, 22.047], [10.078, 9.92, 22.341], [1.328, 8.506, 21.854], [1.422, 3.157, 19.703], [10.185, 7.217, 19.351], [10.081, 8.553, 23.817], [3.076, 8.555, 23.811], [8.326, 2.009, 23.433], [3.075, 3.307, 23.803], [10.129, 5.543, 16.164], [8.358, 2.372, 16.491], [10.076, 3.305, 23.808], [4.826, 0.536, 22.044], [10.019, 9.594, 20.268], [4.698, 9.448, 18.209], [6.612, 9.745, 20.056], [2.197, 7.646, 17.704], [4.931, 8.179, 19.839], [5.031, 3.551, 16.003], [4.828, 5.789, 22.04], [5.119, 1.448, 18.494], [6.574, 3.306, 23.799], [3.125, 4.404, 20.107], [3.074, 9.923, 22.337], [6.575, 10.46, 18.029], [3.081, 6.112, 23.856], [6.588, 3.882, 20.146], [8.328, 0.533, 22.048], [9.96, 4.496, 20.15], [3.094, 9.674, 20.195], [2.01, 2.244, 17.949], [3.076, 0.866, 23.859], [4.702, 4.05, 17.906], [1.324, 0.534, 22.05], [4.824, 3.262, 21.844], [6.576, 9.924, 22.336], [7.922, 1.539, 18.558], [6.578, 6.112, 23.855], [3.133, 0.164, 16.446], [8.332, 3.257, 21.846], [8.329, 5.786, 22.044], [9.965, 0.371, 18.599], [4.748, 3.079, 19.705], [4.825, 2.012, 23.429], [4.829, 7.259, 23.434], [10.077, 6.11, 23.86], [10.078, 4.672, 22.332], [8.469, 9.531, 18.199], [1.328, 7.257, 23.439], [1.128, 4.635, 18.197], [6.579, 8.554, 23.808], [3.226, 7.111, 19.929], [4.827, 8.511, 21.852], [6.574, 0.866, 23.857], [1.513, 8.344, 19.572], [9.557, 3.199, 15.071], [1.29, 10.044, 18.417], [7.992, 6.797, 17.848], [6.629, 8.772, 16.565], [7.143, 9.662, 14.562], [4.327, 1.889, 15.349], [5.193, 6.84, 17.452], [4.626, 4.769, 14.449], [6.973, 3.72, 15.659], [3.166, 5.698, 18.213], [8.671, 3.936, 17.909], [0.968, 3.37, 16.33], [3.589, 5.51, 15.046], [4.843, 10.067, 14.961], [10.133, 1.515, 16.922], [3.779, 8.483, 16.359], [4.112, 0.55, 15.544], [8.62, 5.097, 14.67], [5.685, 6.468, 13.375], [9.174, 9.424, 13.603]]}, "structure_after_r2SCAN": {"cell_angstrom": [10.5, 10.5, 29.0], "elements": "O O O Si O O Si O O Si Si Si O O Si Si O Si O Si O Si Si Si O O Si O Si O O O Si Si O O Si O O Si O O Si O O O O O O O O O O Si O Si Si O O Si O O O O O O O O Si O O O O O O O Hf Hf Hf Hf Hf Hf O Hf O Hf O O O O Hf O Hf O O O Hf O O Hf O O O O O O Hf Hf O O O O Hf Hf O O O O O O O O O O Hf O O O O O Hf Hf Hf Hf O Hf O Hf O O O O O Hf O O O O Gd O O O O Gd O Gd B O O Gd B Gd Gd O", "tags": "10010000100000111011110111110010001010000100001011110011000110000111010121122221211111121222112222112211111121212121211121222121221122221212122111111111111111111111", "positions_angstrom": [[1.323, 9.994, 12.534], [1.394, 6.51, 7.395], [8.62, 4.161, 5.137], [0.585, 6.452, 10.944], [8.257, 10.079, 8.677], [5.277, 7.773, 5.609], [3.845, 8.242, 6.177], [9.301, 0.424, 6.576], [5.066, 8.276, 10.137], [4.896, 7.31, 8.888], [1.675, 0.043, 8.763], [8.517, 4.153, 8.265], [9.757, 8.275, 7.309], [2.667, 0.768, 7.726], [8.226, 10.276, 10.294], [7.09, 2.383, 11.003], [5.724, 2.159, 11.902], [6.628, 7.547, 6.463], [4.362, 5.886, 9.474], [2.643, 0.077, 11.778], [4.083, 2.015, 9.866], [7.22, 7.188, 16.774], [4.367, 3.67, 6.18], [5.472, 9.13, 11.442], [9.523, 9.544, 10.952], [10.213, 5.124, 11.396], [8.591, 4.961, 11.236], [0.381, 7.595, 12.08], [2.022, 5.938, 6.012], [6.277, 7.185, 8.03], [6.707, 9.98, 10.802], [3.202, 4.806, 6.046], [3.911, 0.792, 6.715], [8.727, 9.536, 7.227], [6.522, 2.686, 9.5], [3.847, 7.892, 7.781], [10.395, 9.152, 12.315], [3.892, 2.138, 5.757], [4.679, 3.568, 7.769], [0.535, 7.675, 8.115], [0.061, 2.708, 6.306], [7.915, 3.572, 11.736], [7.195, 4.681, 5.808], [7.486, 8.92, 6.395], [1.434, 8.998, 8.359], [0.747, 5.16, 5.295], [7.37, 6.567, 15.26], [3.81, 9.864, 5.934], [0.057, 7.042, 9.533], [8.277, 1.3, 10.861], [6.214, 8.564, 12.775], [3.047, 1.613, 12.228], [7.202, 4.192, 7.346], [10.064, 4.243, 5.957], [8.034, 5.972, 12.368], [3.662, 5.598, 10.933], [5.148, 2.332, 8.698], [7.341, 6.294, 5.746], [0.371, 0.977, 8.562], [4.169, 2.479, 11.416], [2.205, 0.066, 10.244], [2.702, 7.331, 5.423], [9.688, 4.899, 7.408], [8.979, 2.593, 8.382], [5.714, 4.137, 5.33], [2.086, 5.93, 10.807], [3.834, 4.048, 11.425], [8.278, 4.979, 9.642], [9.943, 1.676, 7.43], [4.356, 6.502, 12.02], [5.21, 1.019, 7.711], [4.069, 9.806, 11.92], [10.68, 0.866, 23.627], [7.624, 0.862, 15.965], [10.804, 1.966, 19.603], [1.931, 3.259, 21.611], [3.683, 4.676, 22.092], [1.93, 2.014, 23.198], [8.936, 7.258, 23.202], [10.378, 5.683, 17.891], [7.182, 4.677, 22.091], [9.045, 3.16, 19.552], [3.667, 1.926, 19.917], [8.918, 8.228, 19.521], [3.397, 4.637, 15.802], [3.699, 0.589, 18.405], [7.199, 7.249, 19.823], [8.942, 8.508, 21.619], [4.181, 6.752, 14.866], [1.932, 5.787, 21.811], [10.683, 9.922, 22.105], [1.934, 8.508, 21.618], [1.986, 3.186, 19.493], [10.755, 7.24, 19.154], [10.686, 8.554, 23.581], [3.682, 8.556, 23.575], [8.932, 2.011, 23.197], [3.68, 3.309, 23.567], [10.682, 5.639, 15.958], [8.879, 2.394, 16.311], [10.681, 3.307, 23.572], [5.431, 0.538, 21.808], [10.616, 9.609, 20.046], [5.229, 9.548, 18.013], [7.171, 9.782, 19.848], [2.654, 7.672, 17.538], [5.5, 8.203, 19.595], [5.551, 3.504, 15.85], [5.434, 5.791, 21.804], [5.688, 1.529, 18.262], [7.179, 3.308, 23.562], [3.704, 4.429, 19.894], [3.68, 9.924, 22.101], [7.127, 10.519, 17.872], [3.687, 6.114, 23.62], [7.187, 3.903, 19.923], [8.934, 0.534, 21.812], [10.56, 4.514, 19.938], [3.678, 9.705, 19.991], [2.522, 2.247, 17.776], [3.681, 0.868, 23.623], [5.292, 4.11, 17.711], [1.93, 0.536, 21.814], [5.429, 3.264, 21.608], [7.181, 9.925, 22.1], [8.488, 1.586, 18.364], [7.183, 6.114, 23.619], [3.556, 0.215, 16.293], [8.938, 3.259, 21.61], [8.934, 5.787, 21.808], [10.544, 0.399, 18.385], [5.336, 3.128, 19.491], [5.43, 2.014, 23.192], [5.435, 7.26, 23.198], [10.682, 6.112, 23.624], [10.683, 4.674, 22.096], [9.033, 9.587, 18.012], [1.934, 7.259, 23.203], [1.672, 4.639, 17.98], [7.184, 8.556, 23.572], [3.782, 7.166, 19.736], [5.433, 8.513, 21.616], [7.179, 0.868, 23.621], [2.062, 8.389, 19.393], [10.035, 3.227, 14.889], [1.868, 10.087, 18.254], [8.559, 6.831, 17.659], [7.145, 8.807, 16.455], [7.446, 9.708, 14.444], [4.725, 1.923, 15.151], [5.718, 6.966, 17.451], [5.108, 4.663, 14.271], [7.475, 3.707, 15.504], [3.704, 5.727, 18.019], [9.303, 3.958, 17.674], [1.495, 3.32, 16.092], [4.11, 5.415, 14.923], [5.223, 10.111, 14.776], [10.642, 1.471, 16.681], [4.224, 8.527, 16.207], [4.5, 0.596, 15.364], [9.096, 5.163, 14.554], [6.053, 6.44, 13.248], [9.414, 9.324, 13.563]]}, "run_times": ["melt and quench of 2 cells with the learned potential PET-MAD, 64 runs (164 atoms): 2,567 to 9,556 s each on 4 vCPUs (AMD EPYC, Intel Xeon).", "r²SCAN relaxation in VASP, 128 runs (164 atoms): 756 to 5,720 s each on 16 vCPUs (AMD EPYC, Intel Xeon).", "HSE06 single point in VASP, 4 runs (164 atoms): 1,456 to 2,248 s each on 16 vCPUs (AMD EPYC, Intel Xeon)."]}